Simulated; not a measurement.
{"formula": "Ag2Ge3Te4", "space_group": "C2/m", "property": "electronic permittivity and Born charges", "method": {"name": "HSE06 perturbation theory, with the ions held, on the structure from r²SCAN+rVV10", "program": "dft", "known_error": "In our tests of HSE06 on 19 crystals without moments, the electronic permittivity was typically 2% from the measured one, and at worst 35% too low."}, "notes": ["The values leave out spin–orbit coupling.", "The remaining notes are on the crystal's structure and ground state.", "r²SCAN+rVV10 puts Cu's and Ag's filled d levels too high, so such a compound's gap is typically 0.6 to 1.1 eV too narrow, and can close."], "caution": "Some of these results are doubtful; see the notes after them.", "structure": {"cell": {"a": 13.888, "b": 4.369, "c": 9.815, "beta": 126.91}, "sites": [["Ag", "4i", 0.3046, 0, 0.6082], ["Ge", "2a", 0, 0, 0], ["Ge", "4i", 0.37, 0, 0.2276], ["Te", "4i", 0.0489, 0, 0.3427], ["Te", "4i", 0.3215, 0, 0.9119]], "relaxed_in": "r²SCAN+rVV10", "starting_structure": "a calculated one from the Alexandria database"}, "values": {"electronic_permittivity": null, "refractive_index": null, "principal_refractive_indices": null, "birefringence": null, "reflectance_below_the_gap": null, "electronic_polarisability_Å3_per_formula_unit": null, "electronic_permittivity_tensor": null, "born_charges_e": null}, "ground_state": {"method": "r²SCAN+rVV10", "program": "dft", "energy_above_hull_meV_per_atom": 101, "magnetic_order": "none"}, "notes_on_the_results": {"notes": ["Those differ slightly, which adds to the error of any difference between the runs, and can by itself fail a check.", "The numbers that follow are only as calculated, and are too unsure to count as results. The response to a field didn't converge with the k-points of our usual mesh, and no finer one was run.", "Electronic permittivity ε∞, with the ions held: 27.73 along b, and from 13.17 to 23.73 in the plane of a and c, with a mean of 21.54. Well below the gap and above the vibrations, the mean gives a refractive index of 4.641, and the birefringence is 1.637.", "Born charges in e, as means over directions: Ag +1.74 (principal values +1.02, +1.96 and +2.25), Ge1 +6.43 (principal values +3.71, +7.60 and +7.99), Ge2 +5.43 (principal values +1.98, +6.27 and +8.05), Te1 −4.89 (principal values −6.05, −5.19 and −3.42), Te2 −5.51 (principal values −7.96, −6.45 and −2.11).", "Where the gap without exact exchange is narrow or closed, as it is here, HSE06's electronic permittivity can be far off.", "The structure's stability wasn't tested in HSE06. In r²SCAN+rVV10 a vibration at Γ is imaginary, at 82i cm⁻¹."]}, "run_times": {"this_property": ["HSE06 single point (9 atoms, 40 k-points): 12 s on 16 vCPUs (AMD EPYC).", "HSE06 DFPT permittivity and Born charges with their ground state (9 atoms, 40 k-points): 30 min on 32 vCPUs (Intel Xeon).", "r²SCAN DFPT permittivity and Born charges with their ground state (9 atoms, 40 k-points): 2.0 min on 16 vCPUs (Intel Xeon).", "r²SCAN DFPT permittivity and Born charges with their ground state (9 atoms, 108 k-points, 450-point k-mesh for the density and further k-points of its own for the field's response): 2.1 min on 16 vCPUs (AMD EPYC).", "Together these used 17 vCPU-hours."]}}